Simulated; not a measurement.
{"formula": "MgCd(NO2)4·2H2O", "space_group": "C2/c", "property": "band gap", "method": {"name": "HSE06, without phonons or spin–orbit coupling, but for the values that name the coupling", "program": "dft", "known_error": "In our tests on crystals other than halides to which it gave 4 to 6 eV, HSE06 missed 14 measured band gaps by 0.4 eV on average, nearly always too narrow, and 28 edges of absorption by as much, either way."}, "notes": ["The nitrite ion also absorbs light near 3.5 eV, by an excitation within the ion, which a band gap leaves out (in water at 354 nm: Holliman et al., 2017, Sci. Rep. 7, 11105).", "HSE06's band edges were sought on its k-mesh, at points where the ground state's bands lie at or near their edges, and where its own levels pointed to a narrower gap. So a place that symmetry doesn't fix is usually taken from those bands, and is only rough.", "Coordinates of k are in the reciprocal axes of the conventional cell."], "values": {"band_gap_eV": 4.53, "gap_type": "indirect, but nearly direct", "valence_top_at": "Γ", "conduction_bottom_at": "near k = (1, 0.2, 0)", "least_direct_gap_eV": 4.56, "least_direct_gap_at": "zone-boundary point k = (1, 0, 0)", "band_gap_with_spin_orbit_eV": 4.53}, "structure": {"cell": {"a": 11.405, "b": 6.893, "c": 12.002, "beta": 91.63}, "sites": [["Mg", "4c", 0.25, 0.25, 0], ["Cd", "4e", 0, 0.0125, 0.25], ["N", "8f", 0.0093, 0.2825, 0.9205], ["N", "8f", 0.1781, 0.3133, 0.2283], ["H", "8f", 0.1813, 0.4014, 0.4323], ["H", "8f", 0.1801, 0.3962, 0.5609], ["O", "8f", 0.078, 0.2431, 0.6398], ["O", "8f", 0.0976, 0.1777, 0.9013], ["O", "8f", 0.1224, 0.2727, 0.3131], ["O", "8f", 0.1538, 0.2032, 0.1467], ["O", "8f", 0.2153, 0.4637, 0.4989]], "relaxed_in": "r²SCAN", "starting_structure": "a measured one from the Crystallography Open Database"}, "ground_state": {"method": "r²SCAN", "program": "dft", "energy_above_hull_meV_per_atom": 99, "band_gap_eV": 3.01, "magnetic_order": "none"}, "notes_on_the_results": {"notes": ["Spin–orbit coupling doesn't change the gap in r²SCAN on this structure, and so is taken not to change HSE06's."]}, "run_times": {"this_property": ["HSE06 single point with band energies (40 atoms, 16 k-points, bands at 5 k-points): 24 s on 16 vCPUs (AMD EPYC).", "r²SCAN+SOC single point with band energies (40 atoms, 24 k-points, with a search for the band edges over many further k-points): 21 s on 16 vCPUs (AMD EPYC).", "Together these used 12 vCPU-minutes.", "Of these, the runs added for a study of the band edges with spin–orbit coupling (methods run: r²SCAN+SOC) used 5.6 vCPU-minutes.", "A calculation may also rest on runs that weren't added for it."]}}